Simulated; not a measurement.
{"formula": "Fe3CoNi6", "space_group": "P2_1/m", "property": "Bader charges", "method": {"name": "r²SCAN, with Bader's analysis of the density", "program": "our DFT code", "known_error": "In our tests on over 100 crystals, our DFT code's and VASP's mean charges of an element differed by 0.01 e in the median, and by about 0.3 e at most, in perchlorates, where our DFT code's match a calculation with all the electrons."}, "notes": ["Sites are numbered by element in the order of the structure's list, and are given only where an element's atoms differ by 0.05 e or more.", "A Bader charge is not an oxidation state: in a salt it's usually smaller, and in an alloy it also counts how the atoms share the space.", "Our own script averages the atoms' charges, and gives any maximum of the density on a bond between two like atoms of a non-metal or metalloid to those atoms.", "Electrons between the atoms, as in an electride, count as an atom's unless the density has a maximum there.", "The remaining notes are on the crystal's structure and ground state.", "r²SCAN puts the magnetic metals Cr, Fe and Co too low in energy beside many of their compounds, so one that has been made can seem unstable, most of all where that element is among its competing phases.", "r²SCAN can give a metal moments that are too large, or that the real one lacks, and can choose the wrong order."], "values": {"mean_charges_e": {"Fe": 0.42, "Co": 0.08, "Ni": -0.22}, "charges_of_unlike_sites_e": {"Fe1": 0.37, "Fe2": 0.47, "Fe3": 0.4, "Ni1": -0.23, "Ni2": -0.23, "Ni3": -0.22, "Ni4": -0.16, "Ni5": -0.2, "Ni6": -0.28}, "mean_basin_volumes_Å3": {"Fe": 10.4, "Co": 10.7, "Ni": 11.2}}, "structure": {"cell": {"a": 6.633, "b": 4.041, "c": 8.632, "beta": 109.07}, "sites": [["Fe", "2e", 0.0881, 0.25, 0.2348], ["Fe", "2e", 0.2971, 0.25, 0.0291], ["Fe", "2e", 0.694, 0.25, 0.6284], ["Co", "2e", 0.9021, 0.25, 0.4366], ["Ni", "2e", 0.1044, 0.25, 0.733], ["Ni", "2e", 0.2996, 0.25, 0.5365], ["Ni", "2e", 0.4983, 0.25, 0.3293], ["Ni", "2e", 0.4999, 0.25, 0.8318], ["Ni", "2e", 0.6947, 0.25, 0.1356], ["Ni", "2e", 0.8965, 0.25, 0.9325]], "relaxed_in": "r²SCAN", "starting_structure": "a calculated one from the Alexandria database"}, "ground_state": {"method": "r²SCAN", "program": "our DFT code", "energy_above_hull_meV_per_atom": 72, "magnetic_order": "ferromagnetic"}, "run_times": {"this_property": ["Our DFT code, r²SCAN single point with Bader charges (20 atoms, 384 k-points, spin-polarised): 3.5 min on 16 vCPUs (Intel Xeon)."]}}